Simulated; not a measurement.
{"step": "CH3Cl* → CH3* + Cl*", "face": "Ni₂Al₃(10-11)", "about": "Part of a network of reactions for the thermal atomic layer deposition of Ni2Al3 on itself. The slab was cut from the crystal at rev-vdW-DF2's lattice (a = 4.023, c = 4.895 Å), and is 8.5 Å thick, with its lowest 56% of atoms held and Al outermost. In rev-vdW-DF2 it had the lowest surface energy of 27 endings of 9 low-index faces that aren't polar, each in its smallest cell, at chemical potentials midway between those of the film's equilibria with its two neighbouring solids. In rev-vdW-DF2's tests of this slab with Cl, CO and an adatom, a finer k-mesh than the energies' moved an energy of adsorption by up to 0.01 eV (0.9%), a wider cell (where the site was the same) by 0.01 eV (0.9%), and more held layers by 0.04 eV (2.9%), where the percentages are of those energies' mean size.", "method": "Plane-wave PAW DFT in our DFT code. rev-vdW-DF2 made the structures and vibrations, from starts that learned potentials proposed, and r²SCAN+rVV10, optB88-vdW and RPBE are single points on those structures. optB88-vdW is close kin to rev-vdW-DF2, so their agreement shows little, and RPBE has no dispersion, so it binds large fragments too weakly. A star marks what is adsorbed. Each fragment is alone in its cell on a clean face, where a film that grows is crowded and rough. Energies are electronic, with no zero-point energy unless they say so. The slab is Al60Ni30, with its lowest 50 atoms held, in a cell of 1.21 nm² by 25 Å, with a dipole correction. Its k-mesh is 2×2 shifted for structures and 3×3 for energies, which are extrapolated from a Gaussian smearing of 0.2 eV. Each energy had a search for lower electronic states. rev-vdW-DF2's also tested for a magnet, and the other methods have spin only where it found one. Wavenumbers are with the slab held still, so by the reduced mass the stretch of a bond to one of its atoms is too low, by up to about half where that atom is much the lighter. Reactants and products are each at their lowest found, and apart, from runs that aren't among those timed here. Free molecules and solids were relaxed in rev-vdW-DF2 too, in cells and meshes of their own, and each method has one cutoff for them and the slab. Atoms count as bonded within 1.22 times the sum of their covalent radii plus 0.1 Å, and hollows of different stacking aren't told apart.", "search": "The learned potential PET-MAD began 18 scans and 40 guesses with the bonds half made, and refined the lowest, which it also tried at 24 other places. Another learned potential climbed from 32 copies of the lowest tops. DFT tried 3 of the lowest paths, and a lower one may exist. Moves between sites and conformers are taken to be faster than the step. One calculator jumped between all these structures, which is the likely cause of any warning on its trajectory's energy.", "known_errors": ["Against 15 barriers of small molecules on Ru, Rh, Ir and NiAl, derived from measurements (three are those of functionals that match molecular beams, one of them RPBE), the mean absolute error was 0.41 eV (46% of the mean size) in rev-vdW-DF2, 0.50 (55%) in r²SCAN+rVV10, 0.35 (39%) in optB88-vdW and 0.16 (18%) in RPBE. On average rev-vdW-DF2 put the 7 from the gas 0.56 eV (77%) too low, the 5 splittings on the surface 0.29 eV (31%) too low and the 3 recombinations 0.28 eV (22%) too high. In rev-vdW-DF2, 29 differences between them of over 0.2 eV (0.87 on average) were 58% off, and 86% had the right sign. So rev-vdW-DF2 missed our pass mark (0.2 eV and 25%, with differences under 50% off and 85% right in sign). RPBE met it. Trends between faces are barely tested. No measured case had a halogen, a precursor or a large ligand, or was on Mo or a silicide.", "A random 162 steps were searched again on PET-MAD alone, about three times as hard and from another seed. In rev-vdW-DF2 its top was over 0.1 eV lower (about 14% of a typical barrier) in 24, and that much higher in 11. Only 10 of the lower ones were converged saddles that lead to the products, and those were at most 0.5 eV lower.", "As a test of the program alone, VASP made r²SCAN+rVV10 single points on the same structures for 1099 steps of smaller fragments without spin. Its barriers differed from our DFT code's by a mean 0.004 eV (0.6% of their mean size), and by at most 0.03."], "outcome": "The top is a saddle that was converged on DFT's forces, with a negative curvature along its mode. DFT relaxations from its two sides gave the structures before and after it. Those could stop at 0.05 eV/Å, so either may be a shelf and no true minimum.", "top_above_the_reactants_eV": {"rev-vdW-DF2": 0.25, "r²SCAN+rVV10": 0.18, "optB88-vdW": 0.19, "RPBE": 0.23, "range": "0.07 eV, 33% of their mean size (0.07 eV without RPBE)"}, "top_above_the_free_molecule_eV": {"rev-vdW-DF2": -0.21, "r²SCAN+rVV10": -0.31, "optB88-vdW": -0.29, "RPBE": 0.2, "range": "0.51 eV, 202% of their mean size (0.10 eV without RPBE)", "signs": "differ, but only by RPBE's"}, "reaction_energy_eV": {"rev-vdW-DF2": -2.64, "r²SCAN+rVV10": -2.82, "optB88-vdW": -2.72, "RPBE": -2.59, "range": "0.23 eV, 9% of their mean size (0.18 eV without RPBE)", "signs": "agree"}, "rates": {"about": "By transition-state theory, at kT/h over the highest in free energy of the top and the two sides, with no tunnelling, diffusion or count of equivalent paths. Where two fragments meet, a constant is per site, and is to be multiplied by both coverages. The adsorbate's atoms vibrate harmonically on a rigid slab, with imaginary modes and those under 50 cm⁻¹ raised to that, which understates the entropy of what is loosely bound.", "°C": [200, 300, 400], "forward": {"rev-vdW-DF2_zero_point_change_to_the_top_eV": -0.09, "rev-vdW-DF2_prefactor_over_the_top_at_300_°C_per_s": "5.6e+12", "log10_rate_constant_per_s": {"rev-vdW-DF2": [11.0, 11.4, 11.6], "r²SCAN+rVV10": [11.7, 12.0, 12.2], "optB88-vdW": [11.6, 11.8, 12.0], "RPBE": [11.2, 11.5, 11.8], "range": [0.7, 0.6, 0.6], "range_without_RPBE": [0.7, 0.6, 0.6]}}, "backward": {"rev-vdW-DF2_zero_point_change_to_the_top_eV": -0.02, "rev-vdW-DF2_prefactor_over_the_top_at_300_°C_per_s": "2.9e+13", "log10_rate_constant_per_s": {"rev-vdW-DF2": [-17.1, -11.7, -7.9], "r²SCAN+rVV10": [-18.3, -12.7, -8.8], "optB88-vdW": [-17.4, -12.0, -8.2], "RPBE": [-16.4, -11.2, -7.5], "range": [1.9, 1.5, 1.3], "range_without_RPBE": [1.2, 1.0, 0.9]}}, "from_the_gas": {"about": "Of an ideal gas that is trapped at every collision, and then either leaves or takes this step, on 15 sites a nm².", "collisions_per_site_and_s_at_10_Pa": [11000.0, 10000.0, 9500.0], "log10_chance_per_collision": {"rev-vdW-DF2": [-0.1, -0.2, -0.2], "r²SCAN+rVV10": [0.0, 0.0, 0.0], "optB88-vdW": [0.0, 0.0, -0.1], "RPBE": [-3.7, -3.2, -2.9], "range": [3.7, 3.2, 2.9], "range_without_RPBE": [0.1, 0.2, 0.2]}}}, "in_rev-vdW-DF2": {"apart": {"CH3Cl*": "Cl to 1 Al", "CH3*": "C to 1 Al", "Cl*": "Cl to 2 Al"}, "along_the_path": {"before": {"eV_against_the_top_on_the_structures_mesh": -0.27, "parting_C1–Cl5_Å": 1.82, "bonded": "Cl to 1 Al"}, "top": {"eV_against_the_top_on_the_structures_mesh": 0.0, "parting_C1–Cl5_Å": 2.24, "bonded": "Cl to 1 Al"}, "after": {"eV_against_the_top_on_the_structures_mesh": -2.37, "parting_C1–Cl5_Å": 4.36, "bonded": "C to 1 Al; Cl to 2 Al"}}, "at_the_top": {"bonds_to_the_slab_Å": {"Cl5–Al(s)": [2.34]}, "own_bonds_Å": {"C1–H2": 1.09, "C1–H3": 1.09, "C1–H4": 1.09}, "bader_charge_e": -0.55, "bader_charges_e": {"C1": -0.04, "H2": 0.05, "H3": 0.04, "H4": 0.04, "Cl5": -0.64}, "work_function_eV": {"clean": 3.87, "with_it": 3.76}, "moment_of_the_cell_μB": 0.61, "largest_move_of_a_slab_atom_Å": 0.29, "wavenumbers_cm-1": "305i 42 58 70 89 103 207 633 640 950 1373 1373 3002 3159 3167", "structure_Å": "C1 0.00 0.00 3.66; H2 0.00 0.52 4.62; H3 -0.83 -0.67 3.46; H4 0.97 -0.30 3.27; Cl5 -0.50 1.70 2.30; Al(s) -0.51 0.83 0.13"}}, "notes": ["No barrier was sought between the gas and its adsorbed state."], "run_times": ["a search for a fragment's poses with the learned potential PET-MAD (95 atoms): 208 s on 16 vCPUs (Intel Xeon).", "a search for a step's saddles with the learned potential PET-MAD (95 atoms): 584 s on 16 vCPUs (AMD EPYC).", "rev-vdW-DF2 search for a saddle and its ends in our DFT code, with the learned potential PET-MAD choosing the steps, 2 runs (95 atoms): 888 to 8,187 s each on 16 vCPUs (AMD EPYC, Intel Xeon).", "rev-vdW-DF2 relaxation of a slab in our DFT code (90 atoms): 31 s on 16 vCPUs (AMD EPYC).", "rev-vdW-DF2 single point on a slab in our DFT code, with a search for lower electronic states, 4 runs (90 to 95 atoms): 43 to 1,001 s each on 16 vCPUs (AMD EPYC, Intel Xeon).", "r²SCAN+rVV10 single point on a slab in our DFT code, with a search for lower electronic states, 3 runs (90 to 95 atoms): 135 to 715 s each on 16 vCPUs (AMD EPYC, Intel Xeon).", "optB88-vdW single point on a slab in our DFT code, with a search for lower electronic states, 3 runs (90 to 95 atoms): 32 to 827 s each on 16 vCPUs (AMD EPYC, Intel Xeon).", "RPBE single point on a slab in our DFT code, with a search for lower electronic states, 3 runs (90 to 95 atoms): 42 to 623 s each on 16 vCPUs (AMD EPYC, Intel Xeon).", "searches for saddles and their ends with a learned potential, and not DFT (95 atoms): 70 s on one shared H100.", "rev-vdW-DF2 force constants of an adsorbate by finite differences in our DFT code, 2 runs (95 atoms): 410 to 887 s each on 16 vCPUs (AMD EPYC, Intel Xeon)."]}